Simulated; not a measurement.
{"formula": "TiTa5Ir2", "space_group": "P-4m2", "property": "phonon-limited electrical resistivity", "method": {"name": "Harmonic phonons and their coupling to the electrons by linear response in PBEsol, with spin–orbit coupling, and then the Boltzmann equation, whose result our own script scales to the converged plasma energy", "program": "dft", "known_error": "In our tests on 16 heavy metals it gave 0.6 to 1.3 times the measured resistivities, and typically 0.85 times."}, "notes": ["Its metals are perfectly ordered here, and a real alloy of them may not be. The resistivity is the ordered model's. Scattering by disorder is left out, and can far outweigh the phonons', so the disordered alloy's may be many times higher.", "The mesh of phonons stands for a supercell 15 Å wide. The electrons' smearing of 0.4 eV, with which the phonons were calculated, can hide a weak charge-density wave. For the sums over the Fermi surface, the phonons and their coupling were interpolated onto a much denser mesh.", "The resistivity that is given without an axis is the inverse of the conductivity's mean over directions, the mean free path is a mean too, and the plasma energy a root mean square.", "In our tests on 19 superconductors, which were without spin–orbit coupling, λ in PBEsol missed the value inferred from experiment by a factor of 1.4 on average.", "It's in PBEsol since we don't run r²SCAN's linear response with spin–orbit coupling."], "caution": "Some of these results are doubtful; see the notes after them.", "structure": {"cell": {"a": 5.128, "c": 5.084}, "sites": [["Ti", "1a", 0, 0, 0], ["Ta", "1d", 0, 0, 0.5], ["Ta", "4k", 0.2501, 0.5, 0.2471], ["Ir", "2g", 0, 0.5, 0.749]], "relaxed_in": "r²SCAN", "starting_structure": "a calculated one from the Open Quantum Materials Database"}, "values": {"resistivity_300K_microohm_cm": 26, "resistivity_by_axis_300K_microohm_cm": {"a": 28, "c": 24}, "resistivity_rise_300K_percent_per_K": 0.36, "resistivity_77K_microohm_cm": 4.0, "resistivity_of_8nm_wire_along_best_of_three_axes_300K_microohm_cm": 35, "current_weighted_mean_free_path_300K_nm": 6.3, "drude_lifetime_300K_fs": 13, "electronic_thermal_conductivity_by_wiedemann_franz_300K_W_per_m_K": 28, "plasma_energy_eV": 3.7, "plasma_energy_by_axis_eV": {"a": 3.6, "c": 3.9}, "root_mean_square_fermi_speed_1e6_m_per_s": 0.4, "states_of_both_spins_at_fermi_level_per_eV_per_atom": 0.56, "electron_phonon_coupling_lambda": 0.32, "transport_electron_phonon_coupling": 0.33, "phonon_energy_below_which_half_of_the_transport_coupling_lies_meV": 16, "phonon_energy_below_which_half_of_the_resistivity_at_77K_lies_meV": 15}, "ground_state": {"method": "r²SCAN", "program": "dft", "energy_above_hull_meV_per_atom": 0, "magnetic_order": "none"}, "notes_on_the_results": {"notes": ["The values aren't for the structure given, but for the one to which it relaxes again in PBEsol without spin–orbit coupling, where its volume is 1.6% smaller.", "In μΩ cm, the resistivity is 1207 times the transport coupling, λ_tr, over the square of the plasma energy in eV, times 0.95 for how fully 300 K excites the phonons, and times 0.96 for the rest: the current favours the states that scatter least, and the bands change within kT of the Fermi level. The rise with temperature and the value at 77 K are by Ziman's formula, which at 77 K lay 10 to 80% above the full Boltzmann equation in our tests.", "The wire is a square one along c, the best of three directions at right angles, whose walls scatter every electron diffusely. Wires in other directions may differ: in our two tests on cubic metals, they gave up to 7% more in NiAl, and about twice as much in ReO₃.", "The mean free path isn't scaled to the converged plasma energy, and its convergence with the mesh for the Fermi surface wasn't checked. With an eighth of the points on the mesh for the Fermi surface, the resistivity comes out within 1%, and the wire's differs by 1%. The full mesh's density of states is within 3% of the converged one. The phonons' own mesh wasn't refined. The phonons were calculated directly at none of the wavevectors that would double the primitive cell, so an instability there could be missed."]}, "run_times": {"this_property": ["PBEsol single point, 2 runs (8 atoms): 8 s (5×5×5 k-mesh) and 22 s (640 k-points) on 4 vCPUs (Intel Xeon).", "PBEsol relaxation (8 atoms, 250 k-points, 5 steps): 24 s on 4 vCPUs (Intel Xeon).", "PBEsol+SOC DFPT electron–phonon coupling with its ground state, Boltzmann resistivity and Eliashberg equations (8 atoms, 6×6×6 k-mesh, 3×3×3 q-mesh, 16×16×16 fine k- and q-mesh): 15 min on 60 vCPUs (AMD EPYC).", "Together these used 15 vCPU-hours."]}}